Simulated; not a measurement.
{"formula": "LaSb2", "space_group": "P2_1/c", "property": "Mössbauer parameters", "of": {"nucleus": "121Sb"}, "method": {"name": "r²SCAN+rVV10", "program": "our DFT code", "known_error": "These runs use's own PAW data, which differ from the ground state's."}, "notes": ["The parameters are for atoms at rest. Velocities are for the γ ray of 37.13 keV. The coupling is eQVzz, for the ground level's tabulated quadrupole moment Q of −543 mb (Stone, IAEA, INDC(NDS)-0833, 2021). A site's number counts its element's sites in the structure's order.", "Spin–orbit coupling is left out, which can move the gradients at and beside Sb. In our tests it moved some heavy elements' by next to nothing, and Bi's in Bi₂Se₃ by over half."], "caution": "The crystal's structure or ground state is in some doubt; see the notes after the results.", "structure": {"cell": {"a": 4.485, "b": 7.514, "c": 11.512, "beta": 107.67}, "sites": [["La", "4e", 0.0939, 0.1897, 0.3617], ["Sb", "4e", 0.2478, 0.6244, 0.4471], ["Sb", "4e", 0.4575, 0.1332, 0.6773]], "relaxed_in": "r²SCAN+rVV10", "starting_structure": "a guess, made by putting other elements into another crystal's structure, and relaxing or resizing it with learned potentials"}, "values": {"sites": {"Sb1": {"isomer_shift_mm_per_s": -1.01, "quadrupole_coupling_mm_per_s": 17.79, "Vzz_1e21_V_per_m2": -40.6, "asymmetry": 0.39, "Vzz_axis": "at 89° to its shortest bond (to Sb)"}, "Sb2": {"isomer_shift_mm_per_s": 0.09, "quadrupole_coupling_mm_per_s": -17.29, "Vzz_1e21_V_per_m2": 39.4, "asymmetry": 0.16, "Vzz_axis": "towards a neighbouring Sb"}}, "mean_isomer_shift_mm_per_s": -0.46}, "ground_state": {"method": "r²SCAN+rVV10", "program": "our DFT code", "energy_above_hull_meV_per_atom": 0, "magnetic_order": "none"}, "repeats": [{"of": "a Mössbauer calculation", "report": ["Mössbauer parameters of ¹²¹Sb, by VASP in r²SCAN+rVV10, for the crystal at rest and without moments. Every atom is held where it was in our DFT code's calculation of the quadrupole splitting.", "Sb1: quadrupole coupling eQVzz +16.82 mm/s, from Vzz = −38.4 at 89° to its shortest bond (to Sb) and η = 0.40.", "Sb2: quadrupole coupling eQVzz −16.34 mm/s, from Vzz = +37.3 towards a neighbouring Sb and η = 0.15.", "Vzz is in 10²¹ V/m², and the coupling is for Q = −543 mb.", "Spin–orbit coupling is left out, which can move the gradients at and beside Sb.", "By ABINIT in r²SCAN, with every atom held where it was in our DFT code's calculation, the isomer shift of ¹²¹Sb is −0.89 mm/s at Sb1 and +0.27 mm/s at Sb2, with a mean of −0.31. ABINIT freezes the core electrons, so it has a straight-line calibration of its own, which misses 16 measured sites by 0.62 mm/s on average.", "ABINIT's shift is for our DFT code's structure, and comes from a line of its own, fitted to nearly the same measured crystals. It leaves out the dispersion correction. The number of sites follows from the structure, which the repeat holds, so it isn't checked.", "This repeat ran on only one k-mesh, which is coarse for a crystal with no gap, so its gradients may be poorly converged."]}], "notes_on_the_results": {"notes": ["By Löwdin's projections in our DFT code, Sb1's valence shell holds 1.65 s and 3.37 p electrons, of which the p orbital along the axis of Vzz holds 1.39 electrons, and the two across it 0.99 each on average; Sb2's valence shell holds 1.61 s and 3.62 p electrons, of which the p orbital along the axis of Vzz holds 0.95 electrons, and the two across it 1.33 each on average. These counts move charge from anions to cations, so they compare only between sites with like neighbours, and to about 0.03 electron. In our tests such counts followed large changes of a gradient, but not always those of about 10%. In a few test crystals an s electron was worth about −19 mm/s of shift, and a p electron +1.", "The isomer shift is against InSb, from the density at the nucleus by a straight line that is fitted to the measured shifts of 16 sites. How well it ranks similar crystals hasn't been tested.", "The remaining notes are on the crystal's structure and ground state.", "The ground state's bands, in r²SCAN+rVV10, touch or overlap only slightly, and that functional can close a real gap."]}, "run_times": {"this_property": ["Our DFT code, r²SCAN+rVV10 single point with electric field gradients (12 atoms, 504 k-points): 3.8 min on 4 vCPUs (Intel Xeon).", "Our DFT code, r²SCAN+rVV10 single point with electric field gradients on a coarser k-mesh as a check (12 atoms, 240 k-points): 62 s on 4 vCPUs (Intel Xeon).", "Our DFT code, r²SCAN+rVV10 single point (12 atoms, 112 k-points): 15 s on 16 vCPUs (AMD EPYC).", "Together these used 23 vCPU-minutes."]}}